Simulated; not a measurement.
{"formula": "Pt2VGa", "space_group": "P4/mmm", "property": "altermagnetism and spin splitting", "method": {"name": "r²SCAN", "program": "dft", "known_error": "Its classing of a given order agreed with a second analysis for all 137 antiferromagnets in our tests, so it is as sure as the calculated order and structure."}, "notes": ["In the calculated order, spins are opposed in all of the V–V pairs at 2.80 Å and in none at 3.96 Å. The real crystal's pattern can be another.", "The values leave out spin–orbit coupling.", "The remaining notes are on the crystal's structure and ground state.", "r²SCAN can give a metal moments that are too large, or that the real one lacks, and can choose the wrong order."], "values": {"is_altermagnet": false, "largest_spin_moment_within_a_sphere_μB": 1.79}, "structure": {"cell": {"a": 2.801, "c": 7.451}, "sites": [["Pt", "2g", 0, 0, 0.2585], ["V", "1c", 0.5, 0.5, 0], ["Ga", "1d", 0.5, 0.5, 0.5]], "relaxed_in": "r²SCAN", "starting_structure": "a calculated one from the Alexandria database"}, "ground_state": {"method": "r²SCAN", "program": "dft", "energy_above_hull_meV_per_atom": 70, "magnetic_order": "antiferromagnetic"}, "notes_on_the_results": {"notes": ["It isn't an altermagnet, since a translation takes one spin's atoms to the other's, which makes the two spins' bands the same at every k-point. None of the orders that were searched is one."]}}